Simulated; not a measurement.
{"material": "amorphous SiO₂/largely crystalline HfO₂ with an oxide layer of 50% C and 50% Y", "family": "dipole layers between amorphous silica and largely crystalline hafnia", "design": {"dopant": "Y", "codopant": "C", "share": 50}, "added_cations_1e14_per_cm2": {"C": 3.63, "Y": 3.63}, "method": "Learned potentials made this structure. NEP89 quenched the two films, and PET-MAD relaxed them, and then, with every mass set to 25 u, melted the middle of the stack at 5000 K, held it at 3200 K for 4.5 ps, cooled it to 1400 K in 9 ps and then to 100 K, and relaxed it. r²SCAN at 500 eV (PAW, Γ point, dipole correction) then relaxed it for up to 12 steps, towards 0.12 eV/Å. Atoms tagged 0 stayed where the potentials put them, and those tagged 2 moved as one body. The undoped stacks' and crystalline oxides' values were calculated beforehand in the DFT code, with the same PAW files. A threshold shift is the vacuum step of a blank, which is the same stack with a layer of HfO₂, less this stack's. In trials with C alone, no chain of bonds joined the silica to the hafnia in 12 of 16 cells. The shift of such a cell is that of two separate faces with the oxide between them, and not of a bonded gate stack. About half of the carbon was free CO₂.", "check_against_measurements": "This method missed its check: for six elements, differences between mean shifts were 0.32 V off, where 0.25 was allowed and predicting no change gives 0.44. That supports a large change's direction, and not its size. The other quantities are unchecked. No measured shift was compared for C. Measured with Y alone, in other stacks: −0.14 V for 0.1 nm of its oxide, and −0.22 V for 0.7 nm (Zheng et al., IEEE Transactions on Electron Devices, 2022).", "limits": "There is no silicon channel, gate metal or fixed charge, and the layer was put at the interface by hand. The potentials have no explicit long-range electrostatics. PET-MAD's energies favour large dipoles more than r²SCAN's do, so it probably exaggerates differences between layers. The slab's free faces can set its gap. The melt's height is fixed by an assumed volume for each oxide, which the added thickness mostly repeats.", "note": "This is one small glass. Its step scatters from glass to glass by 0.6 to 1.2 V, depending on the layer, so only the mean of many is a prediction. A state's shares are as the DFT code divides it among the atoms, and another division would give other shares.", "zero_of_the_shifts": "The blank only adds HfO₂ to HfO₂, which should shift nothing, yet its vacuum step lies 0.26 ± 0.05 V from that of the stack with no layer, for an unknown cause. So the zero of these shifts is unsure by about that much, and those from the blank were mostly more negative than the measured ones.", "threshold_shift_of_all_cells_V": {"mean": -0.481, "standard_error": 0.088, "cells": 124, "mean_from_the_stack_with_no_layer": -0.215}, "r2SCAN": {"vacuum_step_hafnia_less_silica_eV": -3.335, "slab_gap_eV": 2.963, "highest_filled_state_shares": {"O": 0.94, "Si": 0.04, "Hf": 0.0, "Y": 0.02, "C": 0.0}, "lowest_empty_state_shares": {"O": 0.39, "Si": 0.0, "Hf": 0.61, "Y": 0.0, "C": 0.0}, "threshold_shift_V": 1.69, "largest_force_left_eV_per_angstrom": 0.054, "dopants": {"C": {"effective_coordination_number": 2.98, "oxygen_bond_angstrom": 1.283, "share_of_its_oxygens_on_Si": 0.25, "share_of_its_oxygens_on_Hf": 0.42}, "Y": {"effective_coordination_number": 4.95, "oxygen_bond_angstrom": 2.222, "share_of_its_oxygens_on_Si": 0.26, "share_of_its_oxygens_on_Hf": 0.53}}, "Si_O_Si_bridges": 44, "oxygens_on_one_Si": 8, "O_O_bonds": 0}, "structure_from_the_learned_potentials": {"cell_angstrom": [10.5, 10.5, 30.0], "elements": "O Si Si O O Si Si O O Si O O Si O O O O O Si O O O O O O O O O Si O O Si O O O Si Si O O O Si O O O Si O O Si O O Si Si Si O Si O O O O Si O O Si Si Si O Si Si O O O O O O Hf O Hf Hf O O O O Hf Hf O Hf O O O O O O Hf Hf O O Hf Hf O O Hf O O Hf Hf O O O O Hf Hf O O Hf O O Hf O O O O O Hf O O Hf O Hf O Hf O O O O Hf O O O Hf O O O O Hf Y C O C O O O O C O Y O O O O O C Y Y O O O", "tags": "0111010000010110100011110101010100000000111101111010001110010101110110011122112221212211122212112211221222211112112111221212121112222212112211211111111111111111111111", "positions_angstrom": [[0.079, 10.281, 7.771], [10.006, 3.783, 10.902], [6.316, 6.432, 10.216], [0.806, 3.68, 9.916], [1.404, 2.57, 7.567], [7.162, 3.682, 9.176], [5.028, 10.358, 7.135], [2.867, 2.865, 5.457], [10.083, 4.404, 7.79], [9.795, 4.608, 6.179], [2.537, 8.238, 8.539], [6.621, 5.219, 9.172], [1.362, 2.436, 5.945], [9.018, 8.894, 11.914], [4.995, 1.146, 11.726], [9.0, 10.304, 5.612], [5.565, 7.633, 9.448], [5.268, 10.115, 8.714], [1.043, 3.939, 8.367], [8.203, 4.44, 5.828], [8.619, 9.191, 9.315], [5.426, 5.99, 11.537], [2.012, 1.434, 11.086], [0.627, 8.913, 10.239], [4.459, 1.349, 6.831], [0.589, 10.349, 12.377], [0.972, 0.906, 5.555], [3.926, 9.12, 10.897], [0.024, 10.211, 6.133], [2.634, 5.678, 12.138], [4.045, 9.175, 6.602], [5.465, 2.612, 11.607], [6.815, 3.069, 7.611], [0.403, 8.743, 5.612], [2.076, 5.134, 7.972], [9.358, 0.05, 8.823], [3.682, 5.298, 8.194], [0.218, 3.483, 5.418], [10.279, 6.094, 5.729], [7.656, 1.917, 5.492], [5.012, 0.734, 15.332], [0.781, 7.568, 12.485], [10.382, 5.11, 11.809], [4.26, 3.681, 11.842], [0.621, 7.326, 6.352], [3.821, 5.283, 9.777], [7.743, 7.044, 10.69], [5.247, 9.14, 10.026], [6.588, 9.45, 10.939], [2.228, 7.192, 6.142], [0.118, 8.894, 11.795], [4.264, 2.882, 6.303], [7.805, 0.562, 6.357], [8.265, 0.832, 7.902], [0.477, 1.204, 11.315], [6.258, 2.854, 10.226], [8.635, 3.744, 9.982], [6.435, 10.212, 6.353], [4.238, 3.925, 7.56], [1.132, 6.162, 11.69], [4.31, 6.599, 7.44], [1.246, 6.48, 10.117], [3.308, 7.849, 7.15], [3.997, 5.195, 11.369], [1.141, 7.79, 9.193], [9.948, 0.85, 10.079], [7.058, 3.302, 6.04], [7.967, 8.658, 10.707], [4.298, 10.433, 14.194], [5.545, 3.432, 5.423], [0.199, 7.421, 7.937], [10.153, 2.503, 11.911], [9.674, 7.288, 20.914], [1.906, 8.661, 18.013], [4.211, 3.805, 23.056], [0.329, 3.808, 24.53], [5.776, 9.079, 20.44], [3.594, 3.836, 18.992], [5.626, 5.56, 22.573], [3.096, 5.555, 22.768], [2.771, 0.304, 24.578], [7.165, 9.07, 18.886], [6.874, 2.054, 24.156], [5.898, 1.984, 20.496], [8.348, 5.555, 22.768], [6.875, 9.053, 24.156], [9.729, 9.061, 18.96], [6.943, 7.28, 20.615], [8.803, 3.625, 17.238], [8.02, 7.303, 24.58], [5.58, 3.808, 24.528], [5.624, 2.058, 22.571], [8.502, 3.61, 19.22], [1.626, 9.052, 24.158], [10.054, 3.857, 20.67], [7.077, 3.77, 20.751], [1.625, 5.554, 24.158], [4.212, 7.305, 23.057], [1.705, 0.123, 20.235], [4.752, 2.21, 18.88], [1.625, 2.054, 24.156], [0.329, 0.308, 24.529], [4.375, 8.899, 18.957], [9.462, 3.805, 23.056], [9.461, 7.306, 23.056], [0.329, 7.309, 24.532], [0.374, 2.058, 22.572], [9.917, 1.829, 18.859], [4.514, 0.332, 20.862], [10.422, 6.786, 16.664], [5.996, 5.501, 20.473], [3.098, 9.054, 22.768], [9.583, 5.696, 15.387], [0.557, 5.76, 20.423], [8.021, 0.303, 24.579], [4.485, 3.867, 20.9], [8.38, 7.402, 19.107], [2.114, 2.518, 19.298], [2.77, 7.302, 24.581], [3.097, 2.056, 22.767], [2.24, 5.307, 19.501], [8.347, 9.055, 22.768], [3.354, 7.192, 19.275], [2.771, 3.804, 24.582], [4.434, 7.239, 20.942], [9.461, 0.306, 23.055], [7.513, 5.418, 18.856], [8.368, 0.185, 19.209], [7.374, 1.98, 19.008], [4.21, 0.305, 23.055], [5.579, 0.309, 24.529], [0.376, 5.559, 22.574], [8.347, 2.056, 22.766], [5.578, 7.308, 24.531], [0.501, 9.082, 20.485], [0.376, 9.058, 22.572], [8.454, 7.247, 17.096], [0.593, 8.706, 16.203], [6.876, 5.554, 24.158], [5.626, 9.058, 22.573], [4.728, 5.677, 18.853], [10.183, 6.114, 18.648], [8.021, 3.804, 24.58], [0.662, 1.847, 20.433], [3.292, 0.088, 12.24], [1.998, 4.408, 16.575], [5.4, 2.321, 14.809], [7.782, 0.704, 15.966], [1.754, 7.517, 20.507], [1.258, 0.116, 17.158], [6.485, 3.012, 12.937], [6.602, 0.204, 15.776], [1.246, 9.339, 17.11], [3.168, 4.059, 16.977], [10.134, 1.993, 16.635], [6.584, 4.174, 14.804], [1.16, 3.522, 16.216], [1.706, 5.666, 16.586], [8.463, 0.33, 17.022], [9.698, 0.299, 20.93], [6.167, 3.166, 14.186], [3.367, 0.434, 18.61], [7.76, 5.26, 16.338], [7.022, 0.233, 20.744], [4.214, 0.757, 16.693], [8.349, 1.514, 15.189]]}, "structure_after_r2SCAN": {"cell_angstrom": [10.5, 10.5, 30.0], "elements": "O Si Si O O Si Si O O Si O O Si O O O O O Si O O O O O O O O O Si O O Si O O O Si Si O O O Si O O O Si O O Si O O Si Si Si O Si O O O O Si O O Si Si Si O Si Si O O O O O O Hf O Hf Hf O O O O Hf Hf O Hf O O O O O O Hf Hf O O Hf Hf O O Hf O O Hf Hf O O O O Hf Hf O O Hf O O Hf O O O O O Hf O O Hf O Hf O Hf O O O O Hf O O O Hf O O O O Hf Y C O C O O O O C O Y O O O O O C Y Y O O O", "tags": "0111010000010110100011110101010100000000111101111010001110010101110110011122112221212211122212112211221222211112112111221212121112222212112211211111111111111111111111", "positions_angstrom": [[0.079, 10.281, 7.771], [10.0, 3.792, 10.904], [6.32, 6.419, 10.225], [0.795, 3.683, 9.921], [1.404, 2.57, 7.567], [7.163, 3.669, 9.166], [5.028, 10.358, 7.135], [2.867, 2.865, 5.457], [10.083, 4.404, 7.79], [9.795, 4.608, 6.179], [2.537, 8.238, 8.539], [6.616, 5.201, 9.196], [1.362, 2.436, 5.945], [9.008, 8.892, 11.917], [4.937, 1.12, 11.68], [9.0, 10.304, 5.612], [5.603, 7.619, 9.43], [5.268, 10.115, 8.714], [1.043, 3.939, 8.367], [8.203, 4.44, 5.828], [8.63, 9.182, 9.321], [5.418, 5.986, 11.553], [1.969, 1.433, 11.03], [0.639, 8.925, 10.246], [4.459, 1.349, 6.831], [0.551, 10.366, 12.376], [0.972, 0.906, 5.555], [3.93, 9.044, 10.853], [0.024, 10.211, 6.133], [2.631, 5.699, 12.139], [4.045, 9.175, 6.602], [5.396, 2.586, 11.513], [6.815, 3.069, 7.611], [0.403, 8.743, 5.612], [2.076, 5.134, 7.972], [9.358, 0.05, 8.823], [3.682, 5.298, 8.194], [0.218, 3.483, 5.418], [10.279, 6.094, 5.729], [7.656, 1.917, 5.492], [4.783, 0.799, 15.135], [0.771, 7.58, 12.493], [10.38, 5.111, 11.829], [4.2, 3.665, 11.749], [0.621, 7.326, 6.352], [3.818, 5.34, 9.771], [7.74, 7.035, 10.719], [5.261, 9.119, 10.001], [6.583, 9.437, 10.94], [2.228, 7.192, 6.142], [0.107, 8.902, 11.79], [4.264, 2.882, 6.303], [7.805, 0.562, 6.357], [8.265, 0.832, 7.902], [0.442, 1.213, 11.301], [6.24, 2.81, 10.173], [8.622, 3.736, 10.005], [6.435, 10.212, 6.353], [4.238, 3.925, 7.56], [1.122, 6.17, 11.692], [4.31, 6.599, 7.44], [1.22, 6.491, 10.124], [3.308, 7.849, 7.15], [3.983, 5.208, 11.351], [1.141, 7.794, 9.187], [9.905, 0.864, 10.087], [7.058, 3.302, 6.04], [7.963, 8.65, 10.701], [4.106, 10.356, 14.093], [5.545, 3.432, 5.423], [0.199, 7.421, 7.937], [10.147, 2.515, 11.931], [9.364, 7.607, 20.579], [1.549, 8.974, 17.748], [3.907, 4.126, 22.715], [0.026, 4.129, 24.19], [5.47, 9.388, 20.096], [3.288, 4.159, 18.652], [5.323, 5.881, 22.232], [2.793, 5.876, 22.427], [2.467, 0.625, 24.238], [6.859, 9.382, 18.555], [6.571, 2.375, 23.816], [5.598, 2.31, 20.149], [8.044, 5.876, 22.428], [6.572, 9.374, 23.816], [9.42, 9.366, 18.632], [6.638, 7.597, 20.288], [8.492, 3.959, 16.87], [7.716, 7.624, 24.239], [5.276, 4.129, 24.187], [5.32, 2.379, 22.23], [8.19, 3.926, 18.849], [1.322, 9.373, 23.817], [9.728, 4.178, 20.34], [6.778, 4.082, 20.406], [1.322, 5.875, 23.818], [3.909, 7.626, 22.717], [1.381, 0.458, 19.947], [4.437, 2.535, 18.556], [1.322, 2.375, 23.816], [0.026, 0.629, 24.189], [4.06, 9.201, 18.649], [9.159, 4.126, 22.716], [9.158, 7.627, 22.716], [0.025, 7.63, 24.192], [0.071, 2.38, 22.232], [9.608, 2.17, 18.506], [4.203, 0.652, 20.531], [10.139, 7.126, 16.327], [5.691, 5.818, 20.125], [2.794, 9.375, 22.428], [9.341, 6.029, 15.038], [0.245, 6.075, 20.083], [7.717, 0.624, 24.238], [4.185, 4.194, 20.566], [8.071, 7.708, 18.769], [1.803, 2.86, 19.009], [2.467, 7.623, 24.24], [2.793, 2.378, 22.426], [1.935, 5.614, 19.202], [8.044, 9.376, 22.427], [3.032, 7.503, 18.946], [2.468, 4.125, 24.241], [4.125, 7.55, 20.611], [9.158, 0.627, 22.714], [7.196, 5.739, 18.528], [8.066, 0.498, 18.876], [7.066, 2.293, 18.652], [3.907, 0.626, 22.715], [5.275, 0.63, 24.188], [0.073, 5.88, 22.233], [8.044, 2.377, 22.426], [5.275, 7.629, 24.191], [0.205, 9.397, 20.139], [0.072, 9.379, 22.232], [8.173, 7.55, 16.76], [0.32, 9.062, 15.88], [6.572, 5.875, 23.817], [5.322, 9.379, 22.233], [4.411, 6.0, 18.522], [9.883, 6.424, 18.315], [7.718, 4.125, 24.24], [0.33, 2.179, 20.09], [3.219, 0.031, 12.111], [1.689, 4.742, 16.275], [5.081, 2.37, 14.556], [7.534, 0.898, 15.685], [1.444, 7.823, 20.193], [0.977, 0.45, 16.884], [6.392, 3.048, 12.847], [6.385, 0.332, 15.557], [0.944, 9.678, 16.816], [2.863, 4.367, 16.65], [9.827, 2.332, 16.25], [6.244, 4.226, 14.703], [0.838, 3.875, 15.918], [1.419, 6.004, 16.318], [8.26, 0.59, 16.729], [9.381, 0.617, 20.589], [5.925, 3.212, 14.039], [3.05, 0.742, 18.35], [7.48, 5.597, 15.892], [6.707, 0.554, 20.403], [3.986, 0.905, 16.49], [8.041, 1.717, 14.879]]}, "run_times": ["melt and quench of 2 cells with the learned potential PET-MAD, 64 runs (166 atoms): 2,106 to 6,745 s each on 4 vCPUs (AMD EPYC, Intel Xeon).", "r²SCAN relaxation, 125 runs (166 atoms): 161 to 999 s each on 16 vCPUs (AMD EPYC, Intel Xeon).", "HSE06 single point, 4 runs (166 atoms): 435 to 1,223 s each on 16 vCPUs (AMD EPYC, Intel Xeon)."]}